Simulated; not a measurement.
{"formula": "RbCeBeSe3", "space_group": "P2_1/m", "property": "relaxed structure and formation energy", "method": {"name": "r²SCAN+rVV10", "program": "dft", "known_error": "On compounds with a large volume per atom in our tests, it missed measured formation enthalpies by 0.06 eV per atom and volumes by 1.7% on average. Its competing phases and elements may have used any of our builds. Put on one zero, their energies agreed within 0.13 meV per atom in nine of ten, but about one magnetic run in fifty ended in another state."}, "notes": ["A learned potential took the relaxation's first steps, and DFT finished it. No distortion of lower symmetry was looked for, except any that an order of spins or orbitals brings, so the crystal may be unstable against one.", "The hull is built from a list of measured and predicted phases of these elements, in the same method. Most of those were relaxed by a learned potential and then loosely by DFT, which in a few left the potential's cell as it was.", "A label such as Se1 counts that element's sites, in the structure's order.", "The formation energy is relative to bcc Rb, fcc Ce, hcp Be and trigonal Se.", "Our list of phases has no other structure of this formula, so none was compared.", "r²SCAN leaves the 4f electron of trivalent Ce at the Fermi level, which can make an insulator a metal. A partly filled 4f shell has several states in r²SCAN, and a calculation can end in one that is up to 0.1 eV per atom above the lowest.", "r²SCAN+rVV10 can choose the wrong magnetic order, or give one to a crystal that really has none.", "The moment on Ce is the spin alone, without the orbital moment, which opposes the spin and is usually larger."], "caution": "Some of these results are doubtful; see the notes after them.", "values": {"formation_energy_eV_per_atom": -1.577, "energy_above_hull_meV_per_atom": 82, "cohesive_energy_eV_per_atom": 4.44, "band_gap_eV": 0.94, "gap_is_direct": false, "least_direct_gap_eV": 0.95, "density_g_per_cm3": 4.34, "volume_Å3_per_atom": 30.05, "magnetic_order": "ferromagnetic", "kind_of_order_is_decided_in_this_method": false, "net_moment_μB_per_formula_unit": 1.0, "dimensions_of_bonding": 3, "is_polar": false, "nearest_neighbours_Å": {"Be–Se": 2.18, "Ce–Se": 2.93, "Rb–Se": 3.43}, "neighbours": {"Rb": "7 Se at 3.43 to 3.54 Å", "Ce": "6 Se at 2.93 to 3.02 Å [CeSe₆ octahedron, angles 79 to 98°]", "Be": "4 Se (1 at 2.18, 1 at 2.23 and 2 at 2.45 Å) [BeSe₄ tetrahedron, uneven bonds, angles 102 to 116°]", "Se1": "1 Be at 2.18 Å, 2 Ce at 2.96 Å and 3 Rb (2 at 3.50 and 1 at 3.53 Å)", "Se2": "3 Ce (2 at 2.93 and 1 at 2.95 Å) and 2 Rb at 3.43 Å", "Se3": "3 Be (1 at 2.23 and 2 at 2.45 Å), 1 Ce at 3.02 Å and 2 Rb at 3.54 Å"}, "shortest_distances_of_other_pairs_Å": {"Be–Be": 2.96, "Ce–Be": 3.52, "Rb–Be": 3.93}, "lowest_mixture_of_other_formulas": [{"formula": "RbCeSe2", "space_group": "R-3m", "share_of_atoms": 0.667, "formation_energy_eV_per_atom": -2.017, "structure_is_from": "the Materials Project"}, {"formula": "BeSe", "space_group": "F-43m", "share_of_atoms": 0.333, "formation_energy_eV_per_atom": -0.943, "structure_is_from": "the Materials Project"}], "energy_above_that_mixture_meV_per_atom": 82}, "structure": {"cell": {"a": 9.576, "b": 4.145, "c": 9.475, "beta": 106.49}, "sites": [["Rb", "2e", 0.195, 0.25, 0.2328], ["Ce", "2e", 0.6678, 0.25, 0.1549], ["Be", "2e", 0.0733, 0.25, 0.6066], ["Se", "2e", 0.1115, 0.25, 0.8449], ["Se", "2e", 0.5447, 0.25, 0.8323], ["Se", "2e", 0.8391, 0.25, 0.4762]], "relaxed_in": "r²SCAN+rVV10", "before_relaxation": {"source": "a calculated one from the Alexandria database", "space_group": "P2_1/m", "cell": {"a": 9.706, "b": 4.147, "c": 9.72, "beta": 107.94}, "sites": [["Rb", "2e", 0.1983, 0.25, 0.2333], ["Ce", "2e", 0.6676, 0.25, 0.154], ["Be", "2e", 0.0752, 0.25, 0.605], ["Se", "2e", 0.1129, 0.25, 0.8401], ["Se", "2e", 0.5432, 0.25, 0.8366], ["Se", "2e", 0.8391, 0.25, 0.4738]]}}, "notes_on_the_results": {"notes": ["The lowest orders that were compared lie within 1 meV per magnetic atom of each other, so in this method the crystal would order only below about 10 K, if at all, unless other pairs of spins couple more strongly.", "Through its 6 Se, Ce shares edges with 4 Ce and 2 Be, and a corner with 1 Be. Through its 4 Se, Be shares edges with 2 Ce and 2 Be, and corners with 1 Ce and 2 Be (Be–Se–Be 116°). That count leaves out Rb.", "The magnetic order is undecided, since the lowest states are too close to rank with confidence.", "The band gap is indirect, from a point near k = (0.47, 0.44, −0.48) to a point near k = (0, 0.21, 0). Both edges of the gap belong to the majority spin. The least direct gap within one spin lies at a point near k = (0.5, 0.37, −0.49). Here k is in the reciprocal axes of the conventional cell.", "Beside the open 4f shell of trivalent Ce, the gap in r²SCAN+rVV10 usually opens at the 4f levels, and one of this size was typically a third of HSE06's in our tests."]}, "run_times": {"relaxation_and_ground_state": ["The learned potential PET-MAD, first guess at the structure, which DFT may not use (12 atoms): 12 s on 4 vCPUs (AMD EPYC).", "r²SCAN+rVV10 single point, 5 runs (12 atoms, spin-polarised): from 85 s (36 k-points, light settings) to 2.4 min (24 k-points) on 4 vCPUs (Intel Xeon), summing to 9.0 min.", "r²SCAN+rVV10 single point, 12 runs (spin-polarised): from 36 s (24 atoms, 18 k-points, light settings) to 35 min (24 atoms, 60 k-points) on 16 vCPUs (Intel Xeon), summing to 62 min.", "r²SCAN+rVV10 relaxation, 2 runs (spin-polarised): 3.4 min (12 atoms, 63 k-points, 6 steps) and 20 min (24 atoms, 60 k-points, 4 steps) on 16 vCPUs (Intel Xeon).", "r²SCAN+rVV10 single point (12 atoms, 36 k-points, light settings): 18 s on 4 vCPUs (Intel Xeon).", "r²SCAN+rVV10 single point (24 atoms, 24 k-points, spin-polarised, light settings): 24 s on 16 vCPUs (Intel Xeon).", "r²SCAN+rVV10 single point with band energies, 2 runs (12 atoms, 120 k-points, spin-polarised): 96 s (bands at 54 k-points) and 1.7 min (bands at 138 k-points) on 16 vCPUs (Intel Xeon).", "Together these used 24 vCPU-hours."]}}